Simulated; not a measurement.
{"title": "SiH₃* → SiH₂* + H*, at the two atoms of one dimer (Si–SiH₃ and Si–H) on Si(001)-2×1, strained by +3.0% in its plane", "sort": "decomposition of an adsorbed fragment", "process": "epitaxy on Si from the vapour, or its doping, pretreatment or contamination", "equation": "SiH₃* → SiH₂* + H*", "surface": "Si(001)-2×1, strained by +3.0% in its plane: rows of dimers, eight to a cell. It is clean but for the reacting site. The site is the two atoms of one dimer (Si and Si), of which the first bears SiH₃ and the second H. In the equation, * marks a group on the surface.", "series": [{"series": "decomposition of an adsorbed fragment, as the strain changes (reaction: SiH₃* → SiH₂* + H*; crystal: Si; face: (001)-2×1; cover of the other sites: none; other atom's group: H; at the two atoms of one dimer (Si–SiH₃ and Si–H))", "what_changes": "the strain", "here": "strained by +3.0% in its plane"}, {"series": "decomposition of an adsorbed fragment, as the reaction changes (crystal: Si; face: (001)-2×1; cover of the other sites: none; site: the two atoms of one dimer; other atom's group: H; strain: strained by +3.0% in its plane)", "what_changes": "the reaction", "here": "SiH₃* → SiH₂* + H*, at the two atoms of one dimer (Si–SiH₃ and Si–H)"}], "method": {"slab": "The slab has 7 atomic layers, and was built, before its strain, at the bulk's r²SCAN+rVV10 lattice constants. Its lowest two layers are held, as is the underside's ending of H. The top's reconstruction and cover were chosen, and weren't tested against others. For this record DFT relaxed all but the 64 held atoms of the slab's 149 (Si₁₁₃H₃₆), in a periodic cell of 15.84 by 15.84 Å at 90° (2.51 nm²) that is 25 Å high.", "dft": "Plane-wave PAW DFT in our DFT code, with a cutoff of 510 eV (around which the plane waves fade out), the single k-point (0.25, 0.25), Gaussian smearing of 0.02 eV and a dipole correction. Structures were converged on r²SCAN+rVV10's own forces, to 0.03 eV/Å unless a doubt says otherwise, by our optimiser, in which a learned potential only chooses the next point. Each energy is then a single point with a search for lower electronic states, magnetic ones included. The values in HSE06-D3(BJ), rev-vdW-DF2 and RPBE are such single points on r²SCAN+rVV10's structures, and not those methods' own minima or saddles. RPBE has no dispersion term, so can put a state that dispersion binds, as it does a large adsorbed molecule, far too high.", "search": "Paths were searched with the potential PET-MAD (PET-MAD-S 1.6, learned from r²SCAN without spin), with D3(BJ) added. From 13 choices of reacting atoms it relaxed 102 poses with the bonds half made, tried to climb from 12 of them to saddles, and drove the bonds from 10 other starts, and found 11 paths, repeats included. The choices were of these sorts: the group's H moves to a surface Si atom that is two bonds from its site, and its Si atom bonds to a surface Si atom that is bonded to its site; the group's H moves to a surface Si atom that is two bonds from its site, and its Si atom bonds to a surface Si atom that is two bonds from its site; the group's H moves to a surface Si atom that is two bonds from its site, and its Si atom bonds to a surface Si atom that is three or more bonds from its site; the group's H moves to a surface Si atom that is three or more bonds from its site, and its Si atom bonds to a surface Si atom that is bonded to its site; the group's H moves to a surface Si atom that is three or more bonds from its site, and its Si atom bonds to a surface Si atom that is two bonds from its site; the group's H moves to a surface Si atom that is three or more bonds from its site, and its Si atom bonds to a surface Si atom that is three or more bonds from its site. 4 of the lowest paths were then tried in DFT. The record gives one that runs downhill from the gas if there is one, and otherwise the lowest, preferring those without side reactions. Each saddle has a negative curvature in DFT, and was followed down on both sides. A lower path, or another reaction altogether, may exist.", "zero_point_terms": "They are harmonic, from the vibrations of 14 atoms at and around the reacting bonds, with all the others held. Each is for r²SCAN+rVV10's own states, and needn't suit a method whose value is between others.", "warnings": "The optimiser's points go through the program's interface for dynamics, which can warn of a trajectory's energy whenever the search jumps to an unrelated structure. A real change of electronic state at a given structure shows against its single point, and is then listed as a doubt."}, "known_errors": ["This sort of step missed our check against measurements. Against a barrier that we estimated from the measured lifetime of SiH₃ on Si(001) and an assumed prefactor, with zero-point terms added and the lowest of our mechanisms, r²SCAN+rVV10 was 0.34 eV too low (36% of its size). On the same structures the error was 0.34 eV (37%) in HSE06-D3(BJ), 0.53 eV (56%) in rev-vdW-DF2, 0.40 eV (43%) in RPBE.", "In 94 random steps of this kind, a second search with two to four times the tries found a path more than 0.1 eV lower, or one with no barrier, in 6, where barriers averaged 1.0 eV. Six slower ones hadn't ended, and neither search can find a mechanism that wasn't among its routes.", "On our structures, mostly of non-metals, VASP's single points repeated 133 of r²SCAN+rVV10's barriers to 0.008 eV on average (1% of their mean size), and 159 reaction energies to 0.012 eV (1%). A finer k-mesh moved such values by under 0.01 eV on average (under 1%), and by 0.17 eV at most.", "Energies are electronic ones, extrapolated to no smearing, with no zero-point, thermal or entropy terms and no spin–orbit coupling. They hold for this slab and coverage, and the slab's size wasn't varied for this case."], "doubts": ["Some of these results are doubtful; see the notes after them."], "reacting_bonds": {"site_and_mechanism": "the group's H moves to a surface Si atom that is two bonds from its site", "bonds_to_form": ["H149–Si15"], "bonds_to_break": ["Si146–H149"]}, "outcome": "One saddle was found on the path.", "values": [{"quantity": "barrier", "definition": "The energy of the saddle less that of the path's start. In HSE06-D3(BJ), rev-vdW-DF2 and RPBE, another of the path's saddles or minima gives a larger value, which is the one given.", "eV": {"r²SCAN+rVV10": 0.86, "HSE06-D3(BJ)": 0.99, "rev-vdW-DF2": 1.08, "RPBE": 1.12}, "agreement": "The slab's 3 methods with dispersion span 0.22 eV, or 26% of r²SCAN+rVV10's value.", "zero_point_term_to_add_eV": {"r²SCAN+rVV10": -0.09}}, {"quantity": "reverse barrier", "definition": "The energy of the saddle less that of the path's end.", "eV": {"r²SCAN+rVV10": 0.45, "HSE06-D3(BJ)": 0.46, "rev-vdW-DF2": 0.36, "RPBE": 0.41}, "agreement": "The slab's 3 methods with dispersion span 0.10 eV, or 22% of r²SCAN+rVV10's value.", "zero_point_term_to_add_eV": {"r²SCAN+rVV10": -0.05}}, {"quantity": "reaction energy", "definition": "The energy of the path's end less that of the surface before the step. It's negative where the step releases energy. The product is the minimum in which this path ends, and may not be the lowest.", "eV": {"r²SCAN+rVV10": 0.38, "HSE06-D3(BJ)": 0.52}, "zero_point_term_to_add_eV": {"r²SCAN+rVV10": -0.04}}, {"quantity": "reaction energy to the lowest product found", "definition": "The same equation's energy, to the lowest product of a separate search over sites and conformers, which a learned potential proposed and DFT relaxed. No path to that product was calculated. This case's series take this value. Its route or site, before it relaxed: the group's H moves to a surface Si atom that is three or more bonds from its site, and its Si atom bonds to a surface Si atom that is two bonds from its site. In it Si7 is bonded to Si23, Si146, Si8 and Si19; Si8 is bonded to H148, Si24, Si20 and Si7; Si146 is bonded to H149, H147, Si7 and Si11; H148 is bonded to Si8.", "eV": {"r²SCAN+rVV10": -0.86, "HSE06-D3(BJ)": -0.7, "rev-vdW-DF2": -0.68, "RPBE": -0.54}, "agreement": "The slab's 3 methods with dispersion agree on the sign, and span 0.18 eV, or 21% of r²SCAN+rVV10's value. RPBE, without dispersion, has the same sign as r²SCAN+rVV10."}], "rate_constants": {"about": "log₁₀ of rates in s⁻¹ over one saddle at one site, by harmonic transition-state theory. Each takes its method's energies, and r²SCAN+rVV10's quantum vibrations of the atoms that the zero-point terms cover, with those under 50 cm⁻¹ raised to that. The spread is that of the methods with dispersion. It isn't the whole error, since tunnelling, other paths, anharmonic motion and the other atoms' entropy are left out. None is given where a barrier is too low for the theory, or from a molecule that the method binds by under 3kT. They haven't been checked against measurements, and aren't rates of growth or etching.", "tables": [{"of": "From the path's start over the saddle. In HSE06-D3(BJ), rev-vdW-DF2 and RPBE another saddle or minimum gives a larger rise, so there the step is probably slower.", "rates": [{"celsius": 400, "log10_per_second": {"r²SCAN+rVV10": 6.3, "HSE06-D3(BJ)": 5.8, "rev-vdW-DF2": 6.4, "RPBE": 6.1}, "spread_in_decades": 0.6}, {"celsius": 600, "log10_per_second": {"r²SCAN+rVV10": 7.6, "HSE06-D3(BJ)": 7.3, "rev-vdW-DF2": 7.7, "RPBE": 7.5}, "spread_in_decades": 0.4}, {"celsius": 800, "log10_per_second": {"r²SCAN+rVV10": 8.5, "HSE06-D3(BJ)": 8.2, "rev-vdW-DF2": 8.6, "RPBE": 8.4}, "spread_in_decades": 0.4}, {"celsius": 1000, "log10_per_second": {"r²SCAN+rVV10": 9.1, "HSE06-D3(BJ)": 8.9, "rev-vdW-DF2": 9.2, "RPBE": 9.0}, "spread_in_decades": 0.3}]}, {"of": "Backwards from the path's end over the saddle.", "rates": [{"celsius": 400, "log10_per_second": {"r²SCAN+rVV10": 9.3, "HSE06-D3(BJ)": 9.2, "rev-vdW-DF2": 10.0, "RPBE": 9.6}, "spread_in_decades": 0.8}, {"celsius": 600, "log10_per_second": {"r²SCAN+rVV10": 10.0, "HSE06-D3(BJ)": 9.9, "rev-vdW-DF2": 10.6, "RPBE": 10.3}, "spread_in_decades": 0.7}, {"celsius": 800, "log10_per_second": {"r²SCAN+rVV10": 10.5, "HSE06-D3(BJ)": 10.4, "rev-vdW-DF2": 10.9, "RPBE": 10.7}, "spread_in_decades": 0.5}, {"celsius": 1000, "log10_per_second": {"r²SCAN+rVV10": 10.8, "HSE06-D3(BJ)": 10.7, "rev-vdW-DF2": 11.1, "RPBE": 11.0}, "spread_in_decades": 0.4}]}]}, "notes": ["Where two minima follow each other on the path, the saddle between them wasn't located. They can differ in conformation or in bonding."], "states": {"about": "All of these are r²SCAN+rVV10's, unless a key names another method. An atom's number is its place in the cell, and a bonded neighbour is any atom within about 1.3 times the sum of the covalent radii, which at a saddle can be a mere contact. Energies count from the surface before the step, with any arriving gas far away. An imaginary wavenumber is from DFT's curvature along a direction that the optimiser's model gave, so its size is a lower limit. Stiff vibrations are the harmonic ones above 1300 cm⁻¹, of the atoms around the reacting bonds alone. Bader's charges are left out where their basins were doubtful, and on a slab with covalent bonds between like atoms, where their signs can mislead. Löwdin's are on another scale, and are too positive by the electrons that their orbitals miss, as their mean shows. Atoms' moments are Hirshfeld's. A slab's gap and edges are those of the whole thin slab at its k-points, surface states and underside included, so they aren't the material's own. Those points omit Γ, so they can overstate even the slab's gap, and serve only to compare states. The dipole is the whole cell's, and is positive where its positive end is on top.", "in_order": [{"state": "the surface before the step", "is": "a minimum", "energy_eV": 0.0, "lengths_Å": {"H149–Si15": 3.92, "Si146–H149": 1.48}, "stiff_vibrations_per_cm": [2161, 2193, 2212, 2218], "bonded_neighbours_Å": {"Si11": "Si146 2.34, Si23 2.39, Si27 2.39, Si12 2.41", "Si12": "H145 1.49, Si28 2.39, Si24 2.39, Si11 2.41", "Si15": "Si16 2.29, Si31 2.38, Si27 2.39", "Si146": "H149 1.48, H148 1.48, H147 1.49, Si11 2.34", "H149": "Si146 1.48"}, "loewdin_charges_e": {"Si11": 0.0, "Si12": 0.18, "Si15": -0.12, "Si146": 0.42, "H149": -0.06, "mean of all atoms": 0.04}, "gap_eV": {"r²SCAN+rVV10": 0.33, "HSE06-D3(BJ)": 0.68}, "band_edges_from_the_vacuum_eV": {"r²SCAN+rVV10": {"highest_filled": -5.14, "lowest_empty": -4.81}, "HSE06-D3(BJ)": {"highest_filled": -5.3, "lowest_empty": -4.62}}, "dipole_e_Å": -0.24}, {"state": "the path's start", "is": "a minimum", "energy_eV": -0.02, "lengths_Å": {"H149–Si15": 4.05, "Si146–H149": 1.49}, "stiff_vibrations_per_cm": [2158, 2190, 2207, 2217], "bonded_neighbours_Å": {"Si11": "Si146 2.34, Si27 2.38, Si23 2.38, Si12 2.41", "Si12": "H145 1.49, Si24 2.38, Si28 2.38, Si11 2.41", "Si15": "Si16 2.31, Si31 2.36, Si27 2.36", "Si146": "H148 1.48, H149 1.49, H147 1.49, Si11 2.34", "H149": "Si146 1.49"}, "loewdin_charges_e": {"Si11": 0.01, "Si12": 0.17, "Si15": 0.02, "Si146": 0.42, "H149": -0.06, "mean of all atoms": 0.04}, "moments_muB": {"cell": 0.0, "Si4": 0.44, "Si3": -0.44, "Si16": -0.43, "Si15": 0.43}, "gap_eV": {"r²SCAN+rVV10": 0.31, "HSE06-D3(BJ)": 0.62}, "dipole_e_Å": -0.16}, {"state": "the saddle", "is": "a saddle", "energy_eV": 0.83, "lengths_Å": {"H149–Si15": 1.63, "Si146–H149": 2.03}, "angles_deg": {"Si146–H149–Si15": 134}, "imaginary_wavenumber_per_cm": 836, "stiff_vibrations_per_cm": [1351, 2156, 2171, 2205], "bonded_neighbours_Å": {"Si11": "Si146 2.32, Si27 2.38, Si12 2.41, Si23 2.42", "Si12": "H145 1.49, Si28 2.38, Si24 2.38, Si11 2.41", "Si15": "H149 1.63, Si27 2.37, Si16 2.40, Si31 2.41", "Si146": "H148 1.49, H147 1.49, Si11 2.32", "H149": "Si15 1.63"}, "loewdin_charges_e": {"Si11": 0.0, "Si12": 0.17, "Si15": 0.11, "Si146": 0.34, "H149": -0.06, "mean of all atoms": 0.04}, "moments_muB": {"cell": 0.0, "Si16": 0.55, "Si146": -0.43, "Si3": 0.4, "Si4": -0.4}, "gap_eV": {"r²SCAN+rVV10": 0.16, "HSE06-D3(BJ)": 0.45}, "dipole_e_Å": -0.11}, {"state": "intermediate 1", "is": "a minimum", "energy_eV": 0.41, "lengths_Å": {"H149–Si15": 1.49, "Si146–H149": 3.84}}, {"state": "the path's end", "is": "a minimum", "energy_eV": 0.38, "lengths_Å": {"H149–Si15": 1.49, "Si146–H149": 4.0}, "stiff_vibrations_per_cm": [2161, 2162, 2189, 2218], "bonded_neighbours_Å": {"Si11": "Si146 2.31, Si27 2.38, Si23 2.39, Si12 2.43", "Si12": "H145 1.49, Si24 2.38, Si28 2.38, Si11 2.43", "Si15": "H149 1.49, Si31 2.38, Si27 2.38, Si16 2.41", "Si146": "H148 1.49, H147 1.49, Si11 2.31", "H149": "Si15 1.49"}, "loewdin_charges_e": {"Si11": 0.01, "Si12": 0.17, "Si15": 0.16, "Si146": 0.27, "H149": -0.04, "mean of all atoms": 0.04}, "moments_muB": {"cell": 0.0, "Si146": -0.71, "Si16": 0.57, "Si3": 0.42, "Si4": -0.4}, "gap_eV": {"r²SCAN+rVV10": 0.31, "HSE06-D3(BJ)": 0.63}, "dipole_e_Å": -0.15}]}, "structures": {"about": "Positions in Å of the reacting groups and the atoms that hold them, with the vacuum along +z. The slab is periodic in its plane, so two bonded atoms may be printed a cell apart. The minima and saddles are r²SCAN+rVV10's.", "the path's start": "Si11 8.66 7.90 14.79; Si12 11.07 7.92 14.80; Si15 8.73 11.85 14.63; Si16 11.03 11.86 14.63; Si23 8.06 5.92 13.61; Si24 11.75 5.99 13.59; Si27 8.04 9.85 13.58; Si28 11.74 9.86 13.59; Si31 8.01 13.85 13.61; H145 11.59 7.90 16.19; Si146 7.83 7.94 16.98; H147 6.35 7.88 16.93; H148 8.34 6.77 17.75; H149 8.25 9.19 17.66", "the saddle": "Si11 8.67 8.01 14.77; Si12 11.08 7.97 14.78; Si15 8.68 11.74 14.77; Si16 11.07 11.83 14.70; Si23 8.04 5.95 13.67; Si24 11.75 6.01 13.61; Si27 8.08 9.88 13.43; Si28 11.76 9.89 13.55; Si31 8.00 13.78 13.68; H145 11.59 7.98 16.18; Si146 7.97 9.07 16.71; H147 6.49 9.27 16.74; H148 8.46 8.67 18.05; H149 8.30 11.00 16.18", "the path's end": "Si11 8.63 7.92 14.77; Si12 11.06 7.94 14.79; Si15 8.67 11.85 14.78; Si16 11.07 11.85 14.73; Si23 8.05 5.92 13.60; Si24 11.75 6.00 13.60; Si27 8.04 9.89 13.57; Si28 11.74 9.89 13.59; Si31 8.02 13.81 13.60; H145 11.57 7.93 16.19; Si146 7.60 7.94 16.83; H147 7.78 9.18 17.64; H148 7.79 6.73 17.68; H149 8.17 11.84 16.19"}, "notes_on_the_results": {"doubts": ["In at least one state a bare dimer is flat, with opposed spins, where the clean face's are buckled. ", "The program warned of the lowest product in HSE06-D3(BJ) (dispersion reference change).", "The total spin changes between the saddle and intermediate 1. The crossing between the spin states wasn't calculated, and may lie higher or slow the step.", "The total spin changes between intermediate 1 and the path's end. The crossing between the spin states wasn't calculated, and may lie higher or slow the step.", "In the lowest product the tilts of a row that takes no part no longer alternate. Its energy includes that change, which is the surface's own.", "The program warned of the electronic state or energy of the path's end (changed spin)."]}, "run_times": ["relaxations with the learned potential PET-MAD and D3(BJ) (149 atoms): 88 s on 8 vCPUs (AMD EPYC).", "r²SCAN+rVV10 relaxation in our DFT code, with the learned potential PET-MAD choosing the steps, 13 runs (149 atoms): 79 to 896 s each on 16 vCPUs (AMD EPYC, Intel Xeon).", "r²SCAN+rVV10 single point in our DFT code, with a search for lower electronic states, 25 runs (149 atoms): 261 to 1,645 s each on 16 vCPUs (AMD EPYC, Intel Xeon).", "search for the step's paths with the learned potential PET-MAD and D3(BJ) (149 atoms): 3,131 s on 16 vCPUs (AMD EPYC).", "r²SCAN+rVV10 search for saddles and their ends in our DFT code, with the learned potential PET-MAD choosing the steps, 2 runs (149 atoms): 10,380 to 25,783 s each on 16 vCPUs (AMD EPYC, Intel Xeon 6975P-C).", "rev-vdW-DF2 single point in our DFT code, with a search for lower electronic states, 3 runs (149 atoms): 206 to 422 s each on 16 vCPUs (AMD EPYC, Intel Xeon).", "RPBE single point in our DFT code, with a search for lower electronic states, 3 runs (149 atoms): 114 to 303 s each on 16 vCPUs (AMD EPYC, Intel Xeon).", "HSE06-D3(BJ) single point in our DFT code, with a search for lower electronic states (149 atoms): 916 s on 16 vCPUs (AMD EPYC).", "rev-vdW-DF2 single points on 4 structures in our DFT code, with a search for lower electronic states (149 atoms): 2,665 s on 16 vCPUs (Intel Xeon).", "RPBE single points on 4 structures in our DFT code, with a search for lower electronic states (149 atoms): 1,001 s on 16 vCPUs (AMD EPYC).", "HSE06-D3(BJ) single points on 4 structures in our DFT code, with a search for lower electronic states (149 atoms): 2,815 s on 16 vCPUs (AMD EPYC).", "r²SCAN+rVV10 force constants by finite differences in our DFT code, 6 runs (149 atoms): 1,508 to 26,193 s each on 16 vCPUs (AMD EPYC, Intel Xeon).", "HSE06-D3(BJ) single point in our DFT code, with a search for lower electronic states, 2 runs (149 atoms): 26 to 37 s each on one H100.", "search for the lowest product with the learned potential PET-MAD and D3(BJ) (149 atoms): 453 s on 16 vCPUs (AMD EPYC)."]}